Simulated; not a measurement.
{"material": "amorphous SiO₂/largely crystalline HfO₂ with an oxide layer of 75% Mo and 25% Tc", "family": "dipole layers between amorphous silica and largely crystalline hafnia", "design": {"dopant": "Tc", "codopant": "Mo", "share": 75}, "added_cations_1e14_per_cm2": {"Mo": 5.44, "Tc": 1.81}, "method": "Learned potentials made this structure. NEP89 quenched the two films, and PET-MAD relaxed them, and then, with every mass set to 25 u, melted the middle of the stack at 5000 K, held it at 3200 K for 4.5 ps, cooled it to 1400 K in 9 ps and then to 100 K, and relaxed it. r²SCAN at 500 eV (PAW, Γ point, dipole correction) then relaxed it for up to 12 steps, towards 0.12 eV/Å. Atoms tagged 0 stayed where the potentials put them, and those tagged 2 moved as one body. The undoped stacks' and crystalline oxides' values were calculated beforehand in the DFT code, with the same PAW files. A threshold shift is the vacuum step of a blank, which is the same stack with a layer of HfO₂, less this stack's. In trials with Tc alone, no chain of bonds joined the silica to the hafnia in 8 of 11 cells. The shift of such a cell is that of two separate faces with the oxide between them, and not of a bonded gate stack.", "check_against_measurements": "This method missed its check: for six elements, differences between mean shifts were 0.32 V off, where 0.25 was allowed and predicting no change gives 0.44. That supports a large change's direction, and not its size. The other quantities are unchecked. No measured shift was compared for Mo. No measured shift was compared for Tc.", "limits": "There is no silicon channel, gate metal or fixed charge, and the layer was put at the interface by hand. The potentials have no explicit long-range electrostatics. PET-MAD's energies favour large dipoles more than r²SCAN's do, so it probably exaggerates differences between layers. The slab's free faces can set its gap. The melt's height is fixed by an assumed volume for each oxide, which the added thickness mostly repeats.", "note": "This is one small glass. Its step scatters from glass to glass by 0.6 to 1.2 V, depending on the layer, so only the mean of many is a prediction. A state's shares are as the DFT code divides it among the atoms, and another division would give other shares.", "zero_of_the_shifts": "The blank only adds HfO₂ to HfO₂, which should shift nothing, yet its vacuum step lies 0.26 ± 0.05 V from that of the stack with no layer, for an unknown cause. So the zero of these shifts is unsure by about that much, and those from the blank were mostly more negative than the measured ones.", "r2SCAN": {"vacuum_step_hafnia_less_silica_eV": -0.989, "slab_gap_eV": 0.796, "highest_filled_state_shares": {"O": 0.96, "Si": 0.0, "Hf": 0.04, "Mo": 0.0, "Tc": 0.0}, "lowest_empty_state_shares": {"O": 0.47, "Si": 0.0, "Hf": 0.04, "Mo": 0.0, "Tc": 0.49}, "threshold_shift_V": -0.287, "largest_force_left_eV_per_angstrom": 1.502, "dopants": {"Mo": {"effective_coordination_number": 3.98, "oxygen_bond_angstrom": 1.795, "share_of_its_oxygens_on_Si": 0.25, "share_of_its_oxygens_on_Hf": 0.29}, "Tc": {"effective_coordination_number": 4.33, "oxygen_bond_angstrom": 1.782, "share_of_its_oxygens_on_Si": 0.0, "share_of_its_oxygens_on_Hf": 0.67}}, "Si_O_Si_bridges": 45, "oxygens_on_one_Si": 6, "O_O_bonds": 0}, "structure_from_the_learned_potentials": {"cell_angstrom": [10.5, 10.5, 31.0], "elements": "O O O O O O Si O Si Si Si O O O O O Si Si Si O O O O O O Si Si Si O O O Si O O O O Si O O O O Si O O O O Si Si O O Si Si O O Si O O O O O Si Si Si Si O O O Si O O O Si O O Hf O O Hf Hf Hf O O O Hf O O O O Hf O O O Hf O O Hf O O O O Hf O Hf O O Hf O O O O O O Hf Hf Hf O Hf Hf O O O Hf Hf O Hf O O O Hf O Hf O O O O O O O O Hf Hf O O Hf Mo O Mo O O O O O Mo O O O O O Tc O O O O O O O O O Mo O O Tc Mo Mo O O O", "tags": "010001100100101110101101100111011110100001101111011100001100000110101010222211121121122122122121222111221222211122111111122211121211212121222211111111111111111111111111111111111", "positions_angstrom": [[2.609, 7.785, 8.169], [6.96, 5.374, 11.766], [5.663, 5.964, 8.386], [4.306, 8.141, 6.221], [8.296, 1.01, 6.057], [7.776, 7.992, 11.909], [9.713, 0.428, 12.493], [8.242, 5.737, 7.381], [5.286, 4.387, 8.32], [10.033, 4.598, 11.459], [10.488, 8.053, 6.335], [6.395, 3.799, 7.31], [3.766, 3.11, 11.721], [2.153, 3.563, 5.601], [5.001, 4.067, 9.861], [1.139, 9.629, 9.491], [3.595, 4.304, 10.668], [8.825, 5.439, 5.894], [1.272, 8.079, 9.027], [3.838, 4.085, 7.658], [4.906, 1.181, 10.166], [3.374, 5.766, 11.356], [0.274, 1.742, 5.891], [8.943, 3.719, 12.264], [5.301, 2.17, 19.922], [6.728, 1.001, 6.388], [0.624, 3.317, 6.135], [4.719, 10.205, 13.45], [7.682, 6.929, 9.647], [10.116, 0.674, 10.927], [6.477, 1.127, 8.015], [5.778, 0.212, 9.193], [0.991, 4.993, 12.062], [6.807, 9.92, 10.205], [6.498, 2.724, 11.632], [6.797, 8.0, 7.405], [1.024, 3.343, 9.191], [1.538, 8.068, 5.817], [9.853, 0.628, 8.085], [2.889, 5.972, 6.146], [6.051, 10.086, 5.964], [1.856, 6.304, 11.616], [1.328, 1.76, 9.312], [4.785, 4.361, 5.241], [4.72, 1.165, 12.831], [2.307, 4.144, 9.717], [5.008, 2.068, 11.544], [0.301, 0.516, 9.442], [9.567, 6.902, 5.597], [10.257, 3.78, 10.088], [7.125, 9.453, 11.751], [7.895, 6.574, 11.189], [9.976, 4.324, 5.565], [4.895, 9.647, 8.285], [7.15, 6.618, 8.198], [6.222, 2.207, 5.404], [1.777, 7.368, 12.856], [1.299, 7.108, 10.319], [7.487, 4.775, 5.132], [0.604, 3.731, 7.689], [3.409, 4.463, 6.124], [5.507, 8.925, 6.967], [6.265, 3.812, 5.69], [7.318, 3.894, 12.404], [5.758, 9.345, 12.59], [0.049, 7.833, 7.986], [6.953, 3.766, 13.949], [2.859, 7.511, 6.585], [9.412, 6.073, 11.286], [9.984, 9.557, 5.986], [8.17, 10.488, 12.431], [9.77, 0.587, 6.478], [8.858, 3.57, 23.854], [1.865, 8.821, 23.861], [7.109, 10.235, 24.34], [3.609, 1.175, 25.868], [5.109, 4.676, 20.191], [3.535, 0.746, 20.259], [1.903, 8.794, 21.743], [5.36, 2.322, 25.442], [1.061, 3.103, 15.1], [3.652, 4.708, 22.25], [3.614, 8.866, 25.82], [3.642, 6.077, 20.671], [10.308, 1.883, 17.14], [1.862, 6.099, 24.052], [7.111, 6.426, 25.864], [7.681, 2.084, 21.643], [7.11, 4.985, 24.338], [1.861, 3.571, 23.857], [9.956, 3.918, 19.557], [5.364, 3.568, 23.855], [3.61, 10.234, 24.343], [7.04, 4.585, 22.281], [8.86, 8.819, 23.858], [1.799, 3.268, 21.658], [0.112, 6.425, 25.866], [5.359, 0.848, 24.054], [7.111, 1.176, 25.864], [3.568, 2.203, 21.754], [5.57, 8.396, 18.528], [7.671, 6.314, 15.232], [8.86, 2.322, 25.439], [3.612, 3.617, 25.814], [3.39, 6.133, 18.585], [1.863, 7.57, 25.444], [1.861, 0.849, 24.053], [0.11, 1.177, 25.866], [3.612, 6.424, 25.864], [5.34, 6.994, 17.044], [7.437, 3.714, 19.744], [10.481, 7.423, 22.572], [0.111, 10.236, 24.342], [3.611, 4.985, 24.338], [8.772, 3.757, 21.555], [9.412, 0.364, 19.598], [5.34, 8.8, 21.73], [0.024, 2.041, 19.195], [7.13, 7.422, 22.485], [8.907, 8.763, 20.892], [7.068, 10.082, 22.225], [5.361, 7.571, 25.44], [1.861, 2.322, 25.442], [0.11, 8.867, 25.817], [5.347, 3.444, 21.706], [2.105, 9.876, 20.108], [1.715, 7.102, 20.662], [8.86, 0.846, 24.052], [0.338, 5.763, 20.061], [5.359, 8.819, 23.855], [9.295, 8.818, 18.761], [9.098, 9.684, 16.966], [5.361, 6.097, 24.049], [7.116, 4.527, 17.36], [7.108, 8.868, 25.814], [3.647, 8.844, 17.472], [7.111, 3.619, 25.816], [0.162, 4.68, 22.137], [0.108, 3.618, 25.813], [0.11, 4.986, 24.339], [8.861, 7.571, 25.443], [8.862, 6.098, 24.052], [0.181, 10.108, 22.275], [8.886, 0.446, 21.609], [7.553, 10.147, 16.108], [8.89, 6.043, 20.924], [4.122, 5.655, 17.018], [6.006, 10.011, 17.201], [3.674, 7.606, 22.067], [10.282, 2.178, 21.43], [6.735, 2.007, 17.788], [4.978, 10.4, 15.03], [10.059, 2.422, 15.387], [2.353, 10.296, 15.507], [2.041, 4.633, 20.239], [7.997, 1.203, 15.461], [1.863, 2.029, 19.835], [3.627, 1.014, 17.829], [6.126, 3.289, 18.689], [3.673, 10.101, 22.15], [3.281, 9.448, 13.283], [2.843, 5.865, 15.946], [9.012, 3.811, 15.494], [5.074, 9.875, 19.944], [9.986, 1.519, 13.64], [1.094, 8.115, 15.305], [7.502, 8.222, 18.646], [10.289, 7.149, 18.742], [7.083, 4.78, 15.566], [5.32, 7.353, 20.231], [4.654, 3.863, 17.76], [8.818, 7.43, 22.071], [3.792, 10.32, 16.568], [1.614, 8.858, 13.906], [0.229, 9.7, 13.082], [5.289, 4.888, 15.538], [7.476, 9.064, 14.827]]}, "structure_after_r2SCAN": {"cell_angstrom": [10.5, 10.5, 31.0], "elements": "O O O O O O Si O Si Si Si O O O O O Si Si Si O O O O O O Si Si Si O O O Si O O O O Si O O O O Si O O O O Si Si O O Si Si O O Si O O O O O Si Si Si Si O O O Si O O O Si O O Hf O O Hf Hf Hf O O O Hf O O O O Hf O O O Hf O O Hf O O O O Hf O Hf O O Hf O O O O O O Hf Hf Hf O Hf Hf O O O Hf Hf O Hf O O O Hf O Hf O O O O O O O O Hf Hf O O Hf Mo O Mo O O O O O Mo O O O O O Tc O O O O O O O O O Mo O O Tc Mo Mo O O O", "tags": "010001100100101110101101100111011110100001101111011100001100000110101010222211121121122122122121222111221222211122111111122211121211212121222211111111111111111111111111111111111", "positions_angstrom": [[2.609, 7.785, 8.169], [6.988, 5.25, 11.638], [5.663, 5.964, 8.386], [4.306, 8.141, 6.221], [8.296, 1.01, 6.057], [7.413, 7.871, 11.898], [9.462, 0.22, 12.397], [8.242, 5.737, 7.381], [5.286, 4.387, 8.32], [10.075, 4.736, 11.506], [10.488, 8.053, 6.335], [6.395, 3.799, 7.31], [3.849, 3.062, 11.74], [2.153, 3.563, 5.601], [5.035, 3.998, 9.84], [1.113, 9.65, 9.49], [3.642, 4.225, 10.662], [8.825, 5.439, 5.894], [1.272, 8.097, 9.03], [3.838, 4.085, 7.658], [4.923, 1.142, 10.217], [3.459, 5.707, 11.293], [0.274, 1.742, 5.891], [9.046, 3.731, 12.265], [4.641, 1.064, 19.626], [6.728, 1.001, 6.388], [0.624, 3.317, 6.135], [4.429, 10.236, 13.344], [7.768, 6.877, 9.621], [9.842, 0.591, 10.864], [6.477, 1.127, 8.015], [5.764, 0.207, 9.186], [1.046, 5.087, 12.089], [6.739, 9.821, 10.15], [6.614, 2.642, 11.566], [6.797, 8.0, 7.405], [0.978, 3.394, 9.224], [1.538, 8.068, 5.817], [9.853, 0.628, 8.085], [2.889, 5.972, 6.146], [6.051, 10.086, 5.964], [1.985, 6.327, 11.585], [1.164, 1.809, 9.482], [4.785, 4.361, 5.241], [4.902, 1.19, 12.942], [2.339, 4.061, 9.738], [5.105, 2.028, 11.59], [0.208, 0.504, 9.475], [9.567, 6.902, 5.597], [10.257, 4.044, 10.058], [6.835, 9.346, 11.709], [7.849, 6.54, 11.178], [9.976, 4.324, 5.565], [4.895, 9.647, 8.285], [7.15, 6.618, 8.198], [6.222, 2.207, 5.404], [2.163, 7.392, 12.797], [1.346, 7.134, 10.33], [7.487, 4.775, 5.132], [0.604, 3.731, 7.689], [3.409, 4.463, 6.124], [5.507, 8.925, 6.967], [6.265, 3.812, 5.69], [7.41, 3.83, 12.324], [5.395, 9.328, 12.416], [0.049, 7.833, 7.986], [7.037, 3.749, 13.864], [2.859, 7.511, 6.585], [9.388, 6.194, 11.465], [9.984, 9.557, 5.986], [7.914, 10.32, 12.422], [9.77, 0.587, 6.478], [8.13, 2.536, 23.633], [1.137, 7.787, 23.64], [6.38, 9.2, 24.119], [2.88, 0.141, 25.648], [4.465, 3.524, 20.028], [2.766, -0.266, 20.1], [1.151, 7.759, 21.499], [4.632, 1.288, 25.221], [0.619, 2.512, 15.466], [2.892, 3.753, 22.023], [2.886, 7.832, 25.599], [3.067, 5.095, 20.396], [9.735, 0.831, 17.051], [1.134, 5.065, 23.831], [6.383, 5.391, 25.643], [6.683, 1.143, 21.584], [6.382, 3.95, 24.117], [1.133, 2.537, 23.636], [9.336, 2.967, 19.382], [4.635, 2.534, 23.634], [2.882, 9.2, 24.122], [6.323, 3.642, 22.068], [8.132, 7.785, 23.637], [1.342, 2.464, 21.457], [-0.616, 5.391, 25.645], [4.631, -0.187, 23.833], [6.383, 0.142, 25.643], [2.992, 1.218, 21.565], [4.649, 7.27, 18.343], [7.281, 5.822, 15.803], [8.131, 1.288, 25.218], [2.884, 2.582, 25.593], [3.341, 5.501, 18.321], [1.134, 6.536, 25.223], [1.133, -0.186, 23.832], [-0.618, 0.142, 25.646], [2.884, 5.389, 25.644], [4.666, 6.38, 16.426], [6.804, 2.526, 19.524], [9.835, 6.378, 22.104], [-0.618, 9.202, 24.121], [2.883, 3.95, 24.117], [8.013, 2.762, 21.324], [8.583, -0.68, 19.413], [4.602, 7.794, 21.526], [-0.712, 1.049, 19.143], [6.405, 6.386, 22.389], [8.001, 7.703, 20.702], [6.283, 9.056, 22.007], [4.633, 6.537, 25.219], [1.132, 1.288, 25.221], [-0.618, 7.833, 25.596], [4.856, 2.249, 21.521], [1.268, 8.966, 19.941], [1.168, 6.172, 20.237], [8.132, -0.188, 23.831], [-0.334, 4.854, 19.967], [4.631, 7.785, 23.634], [8.379, 7.855, 18.527], [8.06, 8.86, 16.818], [4.633, 5.062, 23.828], [6.39, 3.814, 17.434], [6.38, 7.833, 25.593], [2.849, 8.08, 17.248], [6.382, 2.584, 25.595], [-0.52, 3.648, 21.892], [-0.62, 2.584, 25.592], [-0.618, 3.952, 24.118], [8.133, 6.537, 25.222], [8.133, 5.064, 23.831], [-0.656, 9.082, 22.043], [8.068, -0.554, 21.406], [6.732, 9.538, 15.756], [8.079, 5.005, 20.782], [3.769, 4.834, 16.575], [5.203, 9.049, 17.039], [2.949, 6.583, 21.835], [9.232, 1.111, 21.17], [5.895, 1.148, 17.352], [4.649, 10.064, 14.962], [9.623, 1.789, 15.504], [2.013, 9.843, 15.266], [1.422, 3.76, 19.927], [7.502, 0.533, 15.27], [1.109, 1.117, 19.837], [2.932, 0.187, 17.821], [5.378, 2.298, 18.498], [2.899, 9.083, 21.948], [2.905, 9.883, 12.98], [2.327, 4.958, 15.718], [8.544, 3.15, 15.87], [4.204, 8.78, 19.714], [9.675, 1.223, 13.656], [0.686, 7.893, 14.877], [6.606, 7.255, 18.472], [9.416, 6.207, 18.692], [6.827, 4.205, 15.71], [4.809, 6.323, 20.175], [4.023, 3.046, 17.523], [8.048, 6.409, 21.863], [3.347, 9.574, 16.56], [1.427, 8.801, 13.705], [0.028, 9.502, 12.774], [4.974, 4.079, 15.317], [6.876, 8.49, 14.452]]}, "run_times": ["melt and quench of 2 cells with the learned potential PET-MAD, 64 runs (177 atoms): 2,484 to 8,202 s each on 4 vCPUs (AMD EPYC, Intel Xeon).", "r²SCAN relaxation, 128 runs (177 atoms): 149 to 1,150 s each on 16 vCPUs (AMD EPYC, Intel Xeon).", "HSE06 single point, 4 runs (177 atoms): 838 to 1,922 s each on 16 vCPUs (AMD EPYC, Intel Xeon)."]}